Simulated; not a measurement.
{"formula": "RbKCa2As2", "space_group": "P4mm", "property": "effective masses", "method": {"name": "r²SCAN+rVV10 without spin–orbit coupling or phonons, as the bare bands' conductivity masses, averaged over each edge's carriers at 300 K", "program": "The DFT code and BoltzTraP2 26.3.1", "known_error": "In our tests against HSE06 with spin–orbit coupling, r²SCAN's mean masses were 8% off for the electrons of 12 semiconductors and 13% off for the holes of nine, which were mostly too light."}, "notes": ["A carrier's mass is the harmonic mean over directions.", "The distance to the next band is the least at one k-point, among the states within 0.1 eV of the edge.", "The remaining notes are on the crystal's structure and ground state.", "The gap in r²SCAN+rVV10 is typically 20 to 30% too narrow, by our tests."], "values": {"electron_mass_mₑ": 0.28, "electron_masses_by_direction_mₑ": {"in the ab plane": 0.24, "along c": 0.37}, "electron_density_of_states_mass_mₑ": 0.27, "effective_density_of_conduction_states_at_300_K_per_cm3": 3.6e+18, "conduction_bottom_at": "Γ", "distance_to_the_next_conduction_band_eV": 0.9, "hole_mass_mₑ": 2.7, "hole_masses_by_direction_mₑ": {"in the ab plane": 3.9, "along c": 1.7}, "hole_density_of_states_mass_mₑ": 2.6, "effective_density_of_valence_states_at_300_K_per_cm3": 1e+20, "valence_top_at": "M", "distance_to_the_next_valence_band_eV": 0.08}, "structure": {"cell": {"a": 5.097, "c": 7.761}, "sites": [["Rb", "1a", 0, 0, 0], ["K", "1b", 0.5, 0.5, 0.2517], ["Ca", "2c", 0.5, 0, 0.6266], ["As", "1a", 0, 0, 0.4381], ["As", "1b", 0.5, 0.5, 0.818]], "relaxed_in": "r²SCAN+rVV10", "starting_structure": "a calculated one from the Open Quantum Materials Database"}, "ground_state": {"method": "r²SCAN+rVV10", "program": "dft", "energy_above_hull_meV_per_atom": 2, "magnetic_order": "none"}, "run_times": {"this_property": ["r²SCAN+rVV10 single point with band energies, 2 runs (6 atoms, 75 k-points): 19 s (bands at 54 k-points) and 20 s (bands at 39 k-points) on 4 vCPUs (Intel Xeon).", "r²SCAN+rVV10 single point with band energies, 4 runs (6 atoms, 75 k-points): from 10 s (bands at 192 k-points) to 14 s (bands at 320 k-points) on 16 vCPUs (Intel Xeon), summing to 49 s.", "BoltzTraP2, band interpolation and Boltzmann transport (6 atoms, 5 bands, 502 irreducible k-points): 16 s on 4 vCPUs (AMD EPYC).", "Together these used 17 vCPU-minutes."]}}